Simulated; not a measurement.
{"formula": "CaNiIr2Al4", "space_group": "R-3m", "property": "electric field gradients and quadrupole couplings", "method": {"name": "r²SCAN", "program": "dft", "known_error": "In our tests on 74 crystals, none a known magnet or with a U, 83 quadrupole couplings lay typically 10% from the measured ones, but small ones can be far off, and in four salts with nearly degenerate d orbitals Fe's Mössbauer splittings were mostly 1.6 to 3 times too large."}, "notes": ["Spin–orbit coupling is left out, which can move the gradients at and beside Ir. In our tests it moved some heavy elements' by next to nothing, and Bi's in Bi₂Se₃ by over half.", "The gradients are those of the magnetic state, whose order, uneven filling of the orbitals or slight distortion can give a site a gradient or an asymmetry that the structure's symmetry forbids."], "caution": "Some of these results are doubtful; see the notes after them.", "structure": {"cell": {"a": 4.173, "c": 26.45}, "sites": [["Ca", "3a", 0, 0, 0], ["Ni", "3b", 0, 0, 0.5], ["Ir", "6c", 0, 0, 0.2318], ["Al", "6c", 0, 0, 0.1348], ["Al", "6c", 0, 0, 0.4094]], "relaxed_in": "r²SCAN", "starting_structure": "a calculated one from the Alexandria database"}, "values": {"sites": null}, "ground_state": {"method": "r²SCAN", "program": "dft", "energy_above_hull_meV_per_atom": 80, "magnetic_order": "ferromagnetic", "kind_of_order_is_decided_in_this_method": false}, "notes_on_the_results": {"notes": ["The gradients are for atoms at rest. Vzz is the tensor's principal value of largest size, in 10²¹ V/m², and η its asymmetry. C_Q is the size of eQVzz/h, for ¹⁹¹Ir, which has spin 3/2 and Q = +816 mb (Stone, IAEA, INDC(NDS)-0833, 2021). A site's number counts its element's sites in the structure's order. None is given as a value, since a gradient at Ir didn't settle.", "The gradient at Ir didn't settle, since its Vzz of about +0.41 changes by 0.20 on a coarser mesh of k-points.", "Vzz at other sites: Ca −0.85, Ni +1.31, Al1 +0.84, Al2 +1.50.", "At another element's site that isn't called unsure, a coarser mesh of k-points may change the gradient by up to a quarter, or by 0.04 × 10²¹ V/m² where it is small.", "The remaining notes are on the crystal's structure and ground state.", "The magnetic order is undecided, since a rougher run with opposed spins, which are slight within the atomic spheres, ended near or below parallel spins and wasn't followed up. DFT often gives a metal weak moments that the real one lacks, so this one's may not be real."]}, "run_times": {"this_property": ["r²SCAN single point with electric field gradients, 2 runs (8 atoms, spin-polarised, 800 eV cutoff): 57 s (1,350 k-points) and 2.5 min (3,200 k-points) on 16 vCPUs (AMD EPYC)."]}}